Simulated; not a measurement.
{"material": "amorphous Si₁O₁.₂₂N₀.₅₂ on monolayer MoSe₂", "family": "amorphous insulators on monolayer channels", "design": {"channel": "MoSe2", "host": "Si", "guest": "Si", "share": 0.4, "nitrogen": 0.3}, "what": "one periodic stack of amorphous Si₁O₁.₂₂N₀.₅₂ and monolayer MoSe₂, with two interfaces", "formula": "Mo12H8N28O66Se24Si52", "method": "A stack is periodic, with one perfect trigonal prismatic sheet of 12 formula units between the two faces of a film of the insulator. The film was melted and quenched alone by the learned potential PET-MAD, with every mass set to 25 u, and four hydrogens on each face, which extra anions balance (two H₂O in an oxide). Restraints kept it within 21 Å, the anions apart, and each hydrogen on an anion near its face. That potential, with D3's dispersion, laid the sheet on the film and set the stack's height. Then r²SCAN+rVV10 relaxed its atoms for up to about eight steps at Γ, and r²SCAN at one other k-point lined up the sheet and the film's middle by the potentials at their atoms. The insulator's edges are medians over 6 cells of the glass alone, which PET-MAD quenched and r²SCAN relaxed. They are from PBE0 with 1/ε∞ of exact exchange, in one snapshot of PET-MAD's zero-point and 300 K vibrations. The sheet is cut from the 2H crystal, as r²SCAN+rVV10 relaxes that. Its edges are the free sheet's in HSE06, each moved as spin–orbit coupling moves r²SCAN's. The code is our DFT code, but for the crystal, the spin–orbit shifts and the glass's ε∞, which are VASP's.", "check_against_measurements": {"summary": "This method failed its check, against 20 barriers for holes by photoemission on MoS₂ and WS₂ of one or more layers. A change of insulator was 1.31 eV off (root mean square), where 0.5 was allowed and predicting no change gives 1.28. The values were 1.0 eV off, and the worst, one each of TiO₂ and ZnO, 2.5 eV. Three changes of channel on silica were 0.95 eV off, against 0.57. Six conduction edges by internal photoemission were from 0.4 eV too low to 1.4 eV too high. These figures are from before hydrogen was tethered to the anions in the melt. The channel's gap, which the barrier for electrons subtracts, is unchecked, as are the density, the permittivity and the bonds.", "properties": {}}, "caveats": ["The barriers rest on the dipoles of the film's faces, which the potential and the assumed amount of hydrogen set, and the standard errors leave that out. The potential feels no long-range field, and nothing keeps a film unpolarised. So a stack's barriers are for the film's middle, between faces whose own can differ by 2 eV. An insulator that is grown on a sheet may meet it quite differently, and its screening of the sheet's gap isn't included.", "A stack has a gap if r²SCAN gives it over 0.3 eV at its one k-point. The others are averaged in, and the mean is unsound if they are the majority.", "By our own rule, a cell is partly crystallised if its cations' strongest Bragg peak is over half a perfect crystal's. Glassy ones have 0.15 to 0.4 of it, and some lie between.", "The hybrid's gaps of these glasses can miss those of real films by about 2 eV either way. Silica's is 9.9 eV against a measured 8.9 (Afanas'ev and Stesmans, 2000).", "The quick quench leaves defects in some films, such as molecules of water, or silicon with under four anions."], "this_stack": {"electron_barrier_ev": 3.476, "hole_barrier_ev": 1.302, "r2scan_gap_at_one_k_point_ev": 0.899}, "mean_of_all_stacks": {"electron_barrier_ev": 2.348, "hole_barrier_ev": 2.429, "percent_with_a_gap": 68.75}, "partly_crystallised": false, "strongest_bragg_peak_of_the_cations": 0.174, "closest_pair_across_without_hydrogen": {"atoms": "Se–O", "angstrom": 3.01}, "hydrogens_on_no_anion": 0, "oxygens_with_two_or_more_hydrogens": 0, "silicons_with_under_four_anions": 4, "quench_ps": 14.1, "structure_from_learned_potential": {"lattice_angstrom": [[11.46, 0.0, 0.0], [-5.73, 9.924, 0.0], [0.0, 0.0, 28.218]], "sites_fractional": [["Mo", 0.159, 0.6701, 0.0617], ["Se", 0.826, 0.3358, 0.0032], ["Se", 0.8249, 0.3372, 0.1204], ["Mo", 0.3259, 0.0034, 0.0619], ["Se", 0.9925, 0.6701, 0.0027], ["Se", 0.9917, 0.6715, 0.119], ["Mo", 0.1581, 0.1689, 0.0629], ["Se", 0.8241, 0.8366, 0.0032], ["Se", 0.8256, 0.8352, 0.12], ["Mo", 0.3261, 0.5042, 0.0629], ["Se", 0.9906, 0.1681, 0.0046], ["Se", 0.9908, 0.169, 0.1214], ["Mo", 0.4921, 0.8363, 0.062], ["Se", 0.1588, 0.5017, 0.0037], ["Se", 0.1583, 0.504, 0.121], ["Mo", 0.4941, 0.3362, 0.0627], ["Se", 0.1597, 0.0053, 0.0032], ["Se", 0.1587, 0.002, 0.1206], ["Mo", 0.6579, 0.669, 0.062], ["Se", 0.3275, 0.337, 0.0056], ["Se", 0.3261, 0.3364, 0.1213], ["Mo", 0.8237, 0.0022, 0.0625], ["Se", 0.4913, 0.6689, 0.0035], ["Se", 0.4929, 0.6708, 0.1211], ["Mo", 0.6583, 0.1696, 0.0618], ["Se", 0.3258, 0.8366, 0.0032], ["Se", 0.3249, 0.8364, 0.1205], ["Mo", 0.8251, 0.5033, 0.0615], ["Se", 0.4925, 0.17, 0.0033], ["Se", 0.4922, 0.1686, 0.1209], ["Mo", 0.9924, 0.8376, 0.0612], ["Se", 0.6581, 0.5024, 0.0032], ["Se", 0.6599, 0.5036, 0.1208], ["Mo", 0.9918, 0.3359, 0.0625], ["Se", 0.6588, 0.0028, 0.0033], ["Se", 0.6572, 0.0038, 0.1205], ["O", 0.9352, 0.9171, 0.4353], ["N", 0.9082, 0.4004, 0.6179], ["O", 0.6059, 0.1532, 0.2772], ["Si", 0.2384, 0.8851, 0.7399], ["Si", 0.6314, 0.8283, 0.4378], ["O", 0.545, 0.0844, 0.8398], ["Si", 0.1603, 0.2316, 0.6738], ["O", 0.9221, 0.5227, 0.4514], ["O", 0.4084, 0.9233, 0.5051], ["O", 0.0518, 0.2733, 0.6577], ["Si", 0.3643, 0.7613, 0.2964], ["O", 0.4532, 0.2312, 0.6015], ["O", 0.4791, 0.3961, 0.4008], ["Si", 0.6648, 0.558, 0.267], ["O", 0.2059, 0.9233, 0.5551], ["Si", 0.7914, 0.3833, 0.4671], ["O", 0.5477, 0.4735, 0.6369], ["Si", 0.0314, 0.1994, 0.527], ["N", 0.4002, 0.2166, 0.7345], ["O", 0.7195, 0.9051, 0.2202], ["N", 0.1984, 0.6878, 0.4731], ["Si", 0.8874, 0.9428, 0.4869], ["Si", 0.676, 0.3156, 0.2839], ["Si", 0.1653, 0.4069, 0.3951], ["Si", 0.222, 0.1197, 0.7306], ["O", 0.4067, 0.9175, 0.3044], ["Si", 0.0821, 0.5737, 0.4404], ["O", 0.0433, 0.6792, 0.6167], ["Si", 0.0879, 0.5751, 0.3309], ["O", 0.432, 0.9922, 0.5972], ["Si", 0.5224, 0.9174, 0.7368], ["Si", 0.2767, 0.2942, 0.5212], ["N", 0.8469, 0.6718, 0.3903], ["Si", 0.1306, 0.987, 0.5242], ["O", 0.6302, 0.2036, 0.757], ["Si", 0.5653, 0.0231, 0.3123], ["O", 0.4182, 0.4504, 0.7715], ["O", 0.5909, 0.3887, 0.264], ["Si", 0.9797, 0.2694, 0.3176], ["Si", 0.7232, 0.7004, 0.3633], ["O", 0.4515, 0.7601, 0.2509], ["N", 0.9509, 0.5815, 0.3097], ["N", 0.5552, 0.3335, 0.819], ["O", 0.2991, 0.3281, 0.6468], ["Si", 0.3439, 0.6757, 0.8564], ["N", 0.0929, 0.4202, 0.3382], ["N", 0.1587, 0.2271, 0.7367], ["N", 0.6932, 0.5747, 0.325], ["O", 0.8053, 0.6076, 0.2367], ["O", 0.1888, 0.4982, 0.6081], ["N", 0.9972, 0.2162, 0.2651], ["O", 0.9618, 0.2762, 0.7829], ["Si", 0.5846, 0.9658, 0.843], ["Si", 0.5281, 0.4153, 0.4572], ["O", 0.5861, 0.9189, 0.7864], ["Si", 0.1006, 0.681, 0.8205], ["N", 0.0003, 0.5224, 0.7973], ["N", 0.0233, 0.5758, 0.6944], ["N", 0.9127, 0.0953, 0.4916], ["Si", 0.1191, 0.3219, 0.7713], ["O", 0.3178, 0.5238, 0.4032], ["N", 0.8496, 0.1637, 0.3503], ["O", 0.6091, 0.663, 0.2569], ["Si", 0.4625, 0.3393, 0.7776], ["O", 0.106, 0.8966, 0.3808], ["O", 0.3909, 0.6549, 0.8041], ["O", 0.6725, 0.1927, 0.5866], ["O", 0.6541, 0.3915, 0.4644], ["O", 0.733, 0.0241, 0.8655], ["O", 0.5773, 0.8797, 0.6914], ["Si", 0.9496, 0.8463, 0.3893], ["O", 0.2937, 0.5345, 0.8853], ["N", 0.7132, 0.8198, 0.488], ["N", 0.4135, 0.9731, 0.734], ["N", 0.7109, 0.6551, 0.5693], ["O", 0.0307, 0.5941, 0.2162], ["Si", 0.1372, 0.7202, 0.6632], ["N", 0.6525, 0.9301, 0.3073], ["N", 0.187, 0.7372, 0.7672], ["N", 0.7389, 0.3596, 0.3437], ["O", 0.4555, 0.6826, 0.6232], ["O", 0.1094, 0.6293, 0.3837], ["Si", 0.3241, 0.2707, 0.4133], ["O", 0.8135, 0.3494, 0.5202], ["Si", 0.3037, 0.6552, 0.6128], ["O", 0.0198, 0.3769, 0.8701], ["N", 0.9594, 0.2552, 0.5693], ["O", 0.3883, 0.392, 0.5603], ["N", 0.1928, 0.4841, 0.747], ["O", 0.1645, 0.0881, 0.6756], ["Si", 0.1658, 0.3836, 0.8743], ["Si", 0.0399, 0.3649, 0.6146], ["Si", 0.4211, 0.3525, 0.6113], ["N", 0.3657, 0.2961, 0.473], ["Si", 0.6242, 0.2357, 0.8146], ["Si", 0.6676, 0.6765, 0.5183], ["O", 0.5563, 0.1628, 0.6689], ["O", 0.8091, 0.381, 0.249], ["O", 0.2972, 0.7438, 0.5707], ["Si", 0.3431, 0.8208, 0.459], ["Si", 0.8161, 0.5445, 0.3487], ["Si", 0.935, 0.3677, 0.822], ["O", 0.2031, 0.6657, 0.2908], ["Si", 0.9032, 0.546, 0.2508], ["O", 0.7227, 0.9676, 0.4084], ["O", 0.1683, 0.3439, 0.51], ["O", 0.68, 0.7199, 0.6614], ["O", 0.1912, 0.9877, 0.762], ["O", 0.1897, 0.3335, 0.8229], ["O", 0.9667, 0.8912, 0.5231], ["O", 0.5698, 0.5565, 0.4834], ["Si", 0.8282, 0.2911, 0.5703], ["N", 0.8419, 0.8724, 0.3482], ["Si", 0.741, 0.2275, 0.3751], ["Si", 0.4379, 0.6719, 0.393], ["O", 0.0178, 0.75, 0.8405], ["O", 0.1892, 0.2776, 0.3949], ["O", 0.3298, 0.9174, 0.4177], ["Si", 0.6906, 0.6085, 0.625], ["N", 0.5992, 0.7003, 0.3953], ["Si", 0.3633, 0.5557, 0.7594], ["O", 0.7701, 0.2655, 0.4296], ["Si", 0.096, 0.5675, 0.7455], ["Si", 0.9224, 0.54, 0.6431], ["N", 0.4779, 0.8243, 0.8747], ["Si", 0.3313, 0.8947, 0.5553], ["O", 0.2105, 0.6923, 0.8591], ["O", 0.4571, 0.6412, 0.7161], ["Si", 0.5456, 0.7269, 0.671], ["Si", 0.6117, 0.81, 0.2601], ["O", 0.2768, 0.7172, 0.6613], ["O", 0.072, 0.4231, 0.4333], ["O", 0.4032, 0.7022, 0.3408], ["N", 0.154, 0.1411, 0.5428], ["O", 0.3087, 0.1321, 0.3937], ["O", 0.1544, 0.2782, 0.9139], ["O", 0.1879, 0.9953, 0.4701], ["Si", 0.5295, 0.1467, 0.6117], ["Si", 0.2335, 0.9817, 0.4172], ["O", 0.5976, 0.0916, 0.3645], ["Si", 0.7727, 0.9786, 0.3534], ["O", 0.1757, 0.8616, 0.687], ["O", 0.7777, 0.2987, 0.835], ["N", 0.4651, 0.7848, 0.4374], ["O", 0.7952, 0.5627, 0.6467], ["Si", 0.5012, 0.1472, 0.7217], ["H", 0.1165, 0.6405, 0.2326], ["H", 0.0729, 0.2732, 0.2425], ["H", 0.9229, 0.1299, 0.2505], ["H", 0.7374, 0.8622, 0.1938], ["H", 0.232, 0.3, 0.9335], ["H", 0.4792, 0.8453, 0.9097], ["H", 0.787, 0.1205, 0.8685], ["H", 0.0603, 0.8198, 0.8639]]}, "structure_after_r2scan": {"lattice_angstrom": [[11.46, 0.0, 0.0], [-5.73, 9.924, 0.0], [0.0, 0.0, 28.218]], "sites_fractional": [["Mo", 0.1545, 0.6848, 0.0624], ["Se", 0.8221, 0.3519, 0.0038], ["Se", 0.8217, 0.353, 0.1217], ["Mo", 0.3219, 0.019, 0.0626], ["Se", 0.9885, 0.6849, 0.0029], ["Se", 0.9884, 0.6873, 0.1205], ["Mo", 0.1539, 0.1846, 0.0629], ["Se", 0.8205, 0.8521, 0.0034], ["Se", 0.8226, 0.8507, 0.1202], ["Mo", 0.3217, 0.5195, 0.0629], ["Se", 0.9862, 0.1842, 0.0045], ["Se", 0.9872, 0.1846, 0.1221], ["Mo", 0.4884, 0.8522, 0.0627], ["Se", 0.1544, 0.5175, 0.0037], ["Se", 0.1552, 0.5192, 0.1217], ["Mo", 0.49, 0.3518, 0.0634], ["Se", 0.1563, 0.0204, 0.0033], ["Se", 0.1544, 0.0177, 0.1213], ["Mo", 0.654, 0.6841, 0.0623], ["Se", 0.3243, 0.3526, 0.0056], ["Se", 0.3216, 0.352, 0.1219], ["Mo", 0.8202, 0.0184, 0.0629], ["Se", 0.4877, 0.6853, 0.0036], ["Se", 0.4886, 0.6857, 0.1216], ["Mo", 0.6549, 0.1855, 0.0628], ["Se", 0.3216, 0.8521, 0.0037], ["Se", 0.3209, 0.8514, 0.1215], ["Mo", 0.8219, 0.5194, 0.0624], ["Se", 0.4889, 0.1857, 0.0039], ["Se", 0.4885, 0.1845, 0.1221], ["Mo", 0.9893, 0.8525, 0.0615], ["Se", 0.6545, 0.5177, 0.0036], ["Se", 0.6559, 0.5192, 0.1218], ["Mo", 0.9883, 0.3519, 0.0631], ["Se", 0.6546, 0.019, 0.0037], ["Se", 0.654, 0.0191, 0.1218], ["O", 0.9356, 0.9131, 0.4352], ["N", 0.9095, 0.3972, 0.6175], ["O", 0.6043, 0.1486, 0.2769], ["Si", 0.2393, 0.8818, 0.7396], ["Si", 0.6328, 0.8261, 0.4376], ["O", 0.5466, 0.0799, 0.8398], ["Si", 0.1608, 0.2277, 0.6733], ["O", 0.9219, 0.5193, 0.451], ["O", 0.4102, 0.921, 0.5052], ["O", 0.0521, 0.2695, 0.6576], ["Si", 0.3633, 0.7564, 0.2966], ["O", 0.4578, 0.2309, 0.6008], ["O", 0.479, 0.3925, 0.4005], ["Si", 0.6642, 0.554, 0.267], ["O", 0.2064, 0.9196, 0.555], ["Si", 0.7919, 0.3794, 0.4666], ["O", 0.5475, 0.4718, 0.6374], ["Si", 0.0331, 0.1962, 0.5265], ["N", 0.4003, 0.2125, 0.7343], ["O", 0.7155, 0.9007, 0.2197], ["N", 0.1981, 0.6879, 0.4728], ["Si", 0.8889, 0.9408, 0.4867], ["Si", 0.6748, 0.3111, 0.2837], ["Si", 0.1665, 0.405, 0.3957], ["Si", 0.2219, 0.1155, 0.7299], ["O", 0.4059, 0.9129, 0.3044], ["Si", 0.0825, 0.5721, 0.4402], ["O", 0.0435, 0.6755, 0.6166], ["Si", 0.088, 0.5709, 0.3309], ["O", 0.4323, 0.9892, 0.597], ["Si", 0.5237, 0.9135, 0.737], ["Si", 0.2782, 0.292, 0.5213], ["N", 0.8484, 0.6684, 0.3898], ["Si", 0.132, 0.9845, 0.524], ["O", 0.6314, 0.1999, 0.7567], ["Si", 0.5647, 0.0191, 0.3122], ["O", 0.4177, 0.446, 0.7717], ["O", 0.5899, 0.3847, 0.2637], ["Si", 0.9832, 0.2656, 0.3182], ["Si", 0.7245, 0.6975, 0.363], ["O", 0.45, 0.7548, 0.251], ["N", 0.9511, 0.577, 0.3094], ["N", 0.5533, 0.327, 0.8191], ["O", 0.3002, 0.323, 0.6466], ["Si", 0.3453, 0.6719, 0.8556], ["N", 0.095, 0.4173, 0.339], ["N", 0.1589, 0.2228, 0.7363], ["N", 0.6946, 0.5717, 0.3246], ["O", 0.8045, 0.6032, 0.2365], ["O", 0.191, 0.4941, 0.6089], ["N", 0.0064, 0.2128, 0.2665], ["O", 0.9617, 0.2721, 0.7825], ["Si", 0.587, 0.9618, 0.843], ["Si", 0.5286, 0.4118, 0.4568], ["O", 0.5889, 0.9162, 0.7865], ["Si", 0.1027, 0.6779, 0.8203], ["N", 0.0032, 0.519, 0.7974], ["N", 0.023, 0.5722, 0.6942], ["N", 0.9145, 0.0929, 0.4914], ["Si", 0.1189, 0.3173, 0.771], ["O", 0.3193, 0.5206, 0.4042], ["N", 0.8494, 0.1606, 0.3496], ["O", 0.6086, 0.659, 0.2566], ["Si", 0.4624, 0.3353, 0.7774], ["O", 0.1072, 0.8935, 0.3809], ["O", 0.39, 0.6516, 0.8027], ["O", 0.6742, 0.1891, 0.5865], ["O", 0.6548, 0.3883, 0.464], ["O", 0.7346, 0.0201, 0.8664], ["O", 0.5801, 0.8755, 0.6918], ["Si", 0.9505, 0.8425, 0.3893], ["O", 0.2937, 0.5305, 0.8844], ["N", 0.7148, 0.817, 0.4878], ["N", 0.4146, 0.9695, 0.7342], ["N", 0.7104, 0.6514, 0.5691], ["O", 0.0288, 0.5911, 0.2152], ["Si", 0.1371, 0.7165, 0.663], ["N", 0.6515, 0.9256, 0.3074], ["N", 0.1869, 0.7333, 0.7667], ["N", 0.7373, 0.355, 0.3434], ["O", 0.4567, 0.6796, 0.6231], ["O", 0.1098, 0.6268, 0.3835], ["Si", 0.3241, 0.2675, 0.4135], ["O", 0.8136, 0.3454, 0.5198], ["Si", 0.3049, 0.652, 0.6129], ["O", 0.0187, 0.3713, 0.8701], ["N", 0.9612, 0.2524, 0.5691], ["O", 0.39, 0.3908, 0.5602], ["N", 0.1924, 0.4787, 0.7464], ["O", 0.1628, 0.0833, 0.6752], ["Si", 0.1653, 0.3797, 0.874], ["Si", 0.0411, 0.3616, 0.6144], ["Si", 0.4231, 0.3503, 0.6109], ["N", 0.3669, 0.2932, 0.4731], ["Si", 0.6241, 0.2305, 0.8143], ["Si", 0.6683, 0.6732, 0.5179], ["O", 0.5569, 0.1591, 0.6687], ["O", 0.8079, 0.3769, 0.2488], ["O", 0.2974, 0.7405, 0.571], ["Si", 0.344, 0.819, 0.4588], ["Si", 0.8162, 0.5402, 0.3485], ["Si", 0.9352, 0.3637, 0.8217], ["O", 0.2024, 0.6607, 0.2903], ["Si", 0.9025, 0.5418, 0.2507], ["O", 0.7239, 0.9649, 0.408], ["O", 0.1698, 0.3414, 0.5098], ["O", 0.6823, 0.7174, 0.6612], ["O", 0.1919, 0.9844, 0.7617], ["O", 0.1886, 0.3282, 0.8229], ["O", 0.9682, 0.8889, 0.5229], ["O", 0.5709, 0.5534, 0.4829], ["Si", 0.8297, 0.2873, 0.5698], ["N", 0.8434, 0.8694, 0.3486], ["Si", 0.7415, 0.2239, 0.3745], ["Si", 0.4387, 0.6687, 0.3933], ["O", 0.0197, 0.7465, 0.8404], ["O", 0.1891, 0.2744, 0.3954], ["O", 0.3328, 0.9172, 0.4176], ["Si", 0.691, 0.6052, 0.6248], ["N", 0.6002, 0.6981, 0.3949], ["Si", 0.363, 0.5512, 0.7584], ["O", 0.7703, 0.2611, 0.4294], ["Si", 0.0968, 0.5636, 0.7451], ["Si", 0.9224, 0.5361, 0.6428], ["N", 0.4816, 0.8187, 0.8741], ["Si", 0.332, 0.8915, 0.555], ["O", 0.2138, 0.6913, 0.8586], ["O", 0.4578, 0.6356, 0.7153], ["Si", 0.5477, 0.7238, 0.6707], ["Si", 0.6102, 0.8057, 0.2603], ["O", 0.2767, 0.7129, 0.6615], ["O", 0.0733, 0.422, 0.4338], ["O", 0.4008, 0.6961, 0.3411], ["N", 0.1557, 0.1386, 0.5428], ["O", 0.3086, 0.1295, 0.3932], ["O", 0.1541, 0.276, 0.9144], ["O", 0.1898, 0.9939, 0.47], ["Si", 0.5309, 0.1436, 0.6113], ["Si", 0.2348, 0.9796, 0.4171], ["O", 0.5976, 0.0878, 0.3644], ["Si", 0.7736, 0.9754, 0.3531], ["O", 0.1761, 0.8579, 0.6868], ["O", 0.7781, 0.2955, 0.8345], ["N", 0.4663, 0.7821, 0.4376], ["O", 0.7952, 0.5587, 0.6464], ["Si", 0.502, 0.1432, 0.7215], ["H", 0.115, 0.6347, 0.2313], ["H", 0.0909, 0.2634, 0.2469], ["H", 0.9333, 0.1291, 0.2503], ["H", 0.7361, 0.8559, 0.1948], ["H", 0.2363, 0.2914, 0.9294], ["H", 0.492, 0.835, 0.9096], ["H", 0.7884, 0.116, 0.8704], ["H", 0.0588, 0.8142, 0.8646]]}, "definitions": "The barrier for holes is the channel's valence edge less the insulator's, and that for electrons is the insulator's conduction edge less the channel's. By our own rule, the glass's valence edge passes over one filled level for every 20 anions, which in oxides usually puts it 0.2 to 0.7 eV under the highest, and with nitrogen can put it further. Its conduction edge passes over up to as many empty levels that are spread over fewer than ten atoms.", "run_times": ["r²SCAN and HSE06 on the channel in our DFT code, 2 runs (3 to 12 atoms): 10 to 58 s each on 16 vCPUs (AMD EPYC).", "melt, quench and vibrations of the glass with PET-MAD, 6 runs (118 atoms): 2,823 to 2,901 s each on 4 vCPUs (AMD EPYC).", "r²SCAN relaxation of the glass in our DFT code, 6 runs (118 atoms): 81 to 374 s each on 16 vCPUs (AMD EPYC, Intel Xeon).", "levels of the glass in our DFT code, once with HSE06 and twice with dielectric-dependent PBE0, 6 runs (118 atoms): 159 to 203 s each on 16 vCPUs (AMD EPYC).", "melt and quench of the film with PET-MAD, 16 runs (154 atoms): 1,053 to 3,859 s each on 4 vCPUs (AMD EPYC, Intel Xeon).", "relaxation of the sheet on the film with PET-MAD and D3, 16 runs (190 atoms): 431 to 784 s each on 4 vCPUs (AMD EPYC, Intel Xeon).", "r²SCAN+rVV10 relaxation of the stack in our DFT code, 16 runs (190 atoms): 70 to 214 s each on 16 vCPUs (AMD EPYC, Intel Xeon)."]}